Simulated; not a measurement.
{"formula": "Na3Mn2CrSe6", "space_group": "C2/m", "property": "plasma frequency and Fermi velocity", "method": {"name": "r²SCAN", "program": "The DFT code and BoltzTraP2 26.3.1", "known_error": "In our tests on 28 metals, its plasma frequencies missed the measured ones by 13% in the median and were mostly too high, most of all in the magnets Fe and FeSn, at 1.7 and 2.6 times the measured."}, "notes": ["BoltzTraP2 interpolated the bands from 1791 irreducible k-points. The sums over the Fermi surface are at 300 K, without spin–orbit coupling. The plasma frequency is Drude's, unscreened. All electrons are taken to have one mean free path λ, which isn't calculated. Correlations that make electrons heavier are left out.", "These are the figures of the magnetic order that is given, and can change much with that order.", "The remaining notes are on the crystal's structure and ground state.", "Without a U, r²SCAN can turn an insulating sulfide or selenide with moments into a metal, as r²SCAN did GaV₄S₈ in our tests, though most such metals had no gap in HSE06 either.", "r²SCAN can give a metal moments that are too large, or that the real one lacks, and can choose the wrong order."], "structure": {"cell": {"a": 6.555, "b": 11.356, "c": 7.169, "beta": 107.8}, "sites": [["Na", "2a", 0, 0, 0], ["Na", "4g", 0, 0.3308, 0], ["Mn", "4h", 0, 0.1663, 0.5], ["Cr", "2d", 0, 0.5, 0.5], ["Se", "4i", 0.2421, 0, 0.7055], ["Se", "8j", 0.2318, 0.3367, 0.7057]], "relaxed_in": "r²SCAN", "starting_structure": "a calculated one from the Alexandria database"}, "values": {"plasma_frequency_eV": 1.45, "rms_fermi_velocity_1e5_m_per_s": 2.38, "resistivity_times_mean_free_path_1e-16_ohm_m2": 59.4, "lowest_plasma_frequency_eV": 1.1, "highest_plasma_frequency_eV": 1.61, "resistivity_times_mean_free_path_along_best_axis_1e-16_ohm_m2": 50.0, "resistivity_times_mean_free_path_along_worst_axis_1e-16_ohm_m2": 93.6, "spin_polarisation_of_current_percent": 100}, "ground_state": {"method": "r²SCAN", "program": "dft", "energy_above_hull_meV_per_atom": 6, "magnetic_order": "ferromagnetic"}, "notes_on_the_results": {"notes": ["The plasma frequency is 1.61 eV at 6° from a, 1.59 along b and 1.10 at 6° from the normal to the ab plane, with a root mean square of 1.45.", "The resistivity times λ is 50.0 × 10⁻¹⁶ Ω m² at 3° from a, 50.6 along b and 93.6 at 3° from the normal to the ab plane, with a harmonic mean of 59.4.", "The mean plasma frequency is 1.45 eV for the majority spin and 0.00 eV for the minority spin, which add in squares. In these sums the two spins have 0.30 and 0.00 states per eV and atom. With one relaxation time, the current's spin polarisation is 100%, in favour of the majority spin."]}, "run_times": {"this_property": ["r²SCAN single point with band energies, 9 runs (12 atoms, 8×8×8 k-mesh, spin-polarised): from 55 s (bands at 320 k-points) to 3.4 min (bands at 597 k-points) on 16 vCPUs, summing to 16 min.", "BoltzTraP2, band interpolation and Boltzmann transport, 4 runs (12 atoms, 8 bands): from 3 s (88 irreducible k-points) to 15 s (1,791 irreducible k-points) on 4 vCPUs (AMD EPYC), summing to 24 s.", "Together these used 4.3 vCPU-hours."]}}